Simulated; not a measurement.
{"formula": "BaWTeO5F2", "space_group": "P2_1/c", "property": "spin–orbit splittings at the band edges", "method": {"name": "r²SCAN with spin–orbit coupling", "program": "dft", "known_error": "In our tests on 11 semiconductors with no atom heavier than tellurium, r²SCAN's split-off energies were typically 5% under the measured ones (in Carrier and Wei, arXiv:cond-mat/0403409), while its gaps are usually too narrow, and its spin splittings have had only one test against measurement (Sakano et al., arXiv:1205.3005)."}, "notes": ["The bands, and so the gap, were made self-consistent with spin–orbit coupling, with no atom moved.", "The crystal has an inversion, which with time reversal keeps every level twofold, so no band's spins are split.", "Coordinates of k are in the reciprocal axes of the conventional cell.", "The remaining notes are on the crystal's structure and ground state.", "In a wide-gap oxide of Ti, V, Nb, Ta, Mo or W, the gap in r²SCAN is typically 0 to 15% below the measured edge of absorption, by our tests."], "structure": {"cell": {"a": 5.488, "b": 9.968, "c": 12.33, "beta": 115.14}, "sites": [["Ba", "4e", 0.0793, 0.044, 0.3378], ["W", "4e", 0.3875, 0.2349, 0.641], ["Te", "4e", 0.4287, 0.6114, 0.5714], ["O", "4e", 0.2657, 0.736, 0.7684], ["O", "4e", 0.2885, 0.0984, 0.15], ["O", "4e", 0.2925, 0.1617, 0.7588], ["O", "4e", 0.2897, 0.5147, 0.408], ["O", "4e", 0.4083, 0.2495, 0.9852], ["F", "4e", 0.0002, 0.6715, 0.9718], ["F", "4e", 0.4163, 0.0309, 0.5999]], "relaxed_in": "r²SCAN", "starting_structure": "a measured one from the Crystallography Open Database"}, "values": {"r²SCAN_gap_without_the_coupling_eV": 3.68, "r²SCAN_gap_with_the_coupling_eV": 3.63, "valence_top_at": "zone-boundary point k = (0.5, 0, 0)", "conduction_bottom_at": "zone-boundary point k = (0.5, 0, 0)", "valence_spin_splitting_meV": 0, "valence_spin_splitting_coefficient_α_eV_Å": 0, "conduction_spin_splitting_meV": 0, "conduction_spin_splitting_coefficient_α_eV_Å": 0}, "ground_state": {"method": "r²SCAN", "program": "dft", "energy_above_hull_meV_per_atom": 0, "magnetic_order": "none"}, "notes_on_the_results": {"notes": ["Without the coupling, neither edge is a threefold level that lies clear of the other bands, so no split-off energy is given."]}, "run_times": {"this_property": ["r²SCAN+SOC single point with band energies (40 atoms, 16 k-points, with a search for the band edges over many further k-points): 50 s on 16 vCPUs (AMD EPYC)."]}}